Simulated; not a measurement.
{"formula": "Ca6YSe8", "space_group": "Fm-3m", "property": "Bader charges", "method": {"name": "r²SCAN+rVV10, with Bader's analysis of the density", "program": "our DFT code", "known_error": "In our tests on over 100 crystals, our DFT code's and VASP's mean charges of an element differed by 0.01 e in the median, and by about 0.3 e at most, in perchlorates, where our DFT code's match a calculation with all the electrons."}, "notes": ["Sites are numbered by element in the order of the structure's list, and are given only where an element's atoms differ by 0.05 e or more.", "A Bader charge is not an oxidation state: in a salt it's usually smaller, and in an alloy it also counts how the atoms share the space.", "Our own script averages the atoms' charges, and gives any maximum of the density on a bond between two like atoms of a non-metal or metalloid to those atoms.", "Electrons between the atoms, as in an electride, count as an atom's unless the density has a maximum there."], "structure": {"cell": {"a": 11.767}, "sites": [["Ca", "24d", 0, 0.25, 0.25], ["Y", "4a", 0, 0, 0], ["Se", "8c", 0.25, 0.25, 0.25], ["Se", "24e", 0.2429, 0, 0]], "relaxed_in": "r²SCAN+rVV10", "starting_structure": "a calculated one from the Alexandria database"}, "values": {"mean_charges_e": {"Ca": 1.5, "Y": 1.93, "Se": -1.36}, "charges_of_unlike_sites_e": {"Se1": -1.46, "Se2": -1.33}, "mean_basin_volumes_Å3": {"Ca": 13.8, "Y": 15.0, "Se": 38.6}}, "ground_state": {"method": "r²SCAN+rVV10", "program": "our DFT code", "energy_above_hull_meV_per_atom": 85, "magnetic_order": "none"}, "notes_on_the_results": {"notes": ["The remaining notes are on the crystal's structure and ground state.", "The ground state's Fermi level lies about 0.3 eV below a gap of about 2.5 eV, with 1 hole between them for every 15 atoms."]}, "run_times": {"this_property": ["Our DFT code, r²SCAN+rVV10 single point with Bader charges (15 atoms, 6×6×6 k-mesh): 43 s on 4 vCPUs (Intel Xeon)."]}}